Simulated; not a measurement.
{"formula": "Y5Ge4", "space_group": "Cmce", "property": "orbital make-up of the electronic states", "method": {"name": "r²SCAN, with Löwdin's projections of the states", "program": "our DFT code", "known_error": "In our tests on 61 crystals, our DFT code and VASP agreed within 0.05 eV on a centre and 1 point on a share nine times in ten, but another choice of orbitals often changes a share by 10 to 60% of itself, and typically moves a centre by 0.1 eV, or by 0.3 for an early metal's d and 0.7 for a metal's p."}, "notes": ["Our DFT code projects the states on free atoms' orbitals, made orthogonal by Löwdin's method, and our own script averages over energy, so counts and shares are approximate.", "A shell's centre is the mean energy of the middle 80% of its filled states, over all its element's atoms, and its marks are the means around their 10% and 90% points. Its count includes its share of the bonds, so a formally empty shell has one too.", "Energies are from the Fermi level, and states are counted down to −17 eV. A shell may have gaps between its marks, so its centre is a mean and needn't be a level. Weight in a distant band can pull a mark far out, and the centre too.", "Densities of states are of both spins, and are converged to about 5%, except beside narrow peaks and in dips. Those at the Fermi level are averaged over about 0.1 eV, so beside a steep edge they take in its tail.", "The rest of the states lies in shells that aren't named, such as most elements' outer s, or in no orbital, as between the atoms. Most metals' empty p shells aren't projected on, so their neighbours' counts and shares take in part of that weight.", "The d shell of Y is wide enough to take in part of the neighbours' states, so its weight in the filled states and at the Fermi level can be too high."], "caution": "The crystal's structure or ground state is in some doubt; see the notes after the results.", "structure": {"cell": {"a": 14.752, "b": 7.704, "c": 7.717}, "sites": [["Y", "4a", 0, 0, 0], ["Y", "16g", 0.139, 0.1712, 0.3335], ["Ge", "8d", 0.203, 0, 0], ["Ge", "8f", 0, 0.1269, 0.6278]], "relaxed_in": "r²SCAN", "starting_structure": "a measured one from the Crystallography Open Database"}, "values": {"filled_shells": {"Y 4d": {"electrons_per_atom": 2.0, "centre_eV": -2.05, "lower_mark_eV": -6.8, "upper_mark_eV": -0.4}, "Ge 4s": {"electrons_per_atom": 1.4, "centre_eV": -8.1, "lower_mark_eV": -9.4, "upper_mark_eV": -6.4}, "Ge 4p": {"electrons_per_atom": 3.2, "centre_eV": -1.92, "lower_mark_eV": -3.5, "upper_mark_eV": -0.7}}, "states_at_the_fermi_level_per_eV_per_atom": 0.43, "mean_states_per_eV_per_atom_in_ranges_from_the_fermi_level": {"−1.5 to 0 eV": 0.7, "−0.3 to 0 eV": 0.53, "0 to 0.3 eV": 0.26, "0 to 1.5 eV": 0.52}, "shares_at_the_fermi_level_percent": {"Y 4d": 66, "Ge 4p": 28, "Ge 4s": 2, "the rest": 5}, "states_at_the_fermi_level_per_eV_per_atom_of_its_element": {"Y 4d": 0.51, "Ge 4s": 0.018, "Ge 4p": 0.27}}, "ground_state": {"method": "r²SCAN", "program": "our DFT code", "energy_above_hull_meV_per_atom": 10, "magnetic_order": "none"}, "notes_on_the_results": {"notes": ["Within 1.5 eV of the Fermi level the density of states, per eV and atom and averaged over about 0.1 eV, is highest (1.18) at −1.40 eV. It stays above half of that from −2.43 to −0.98 eV. Within 1.5 eV of the Fermi level it is lowest (0.18) at +0.30 eV.", "The remaining notes are on the crystal's structure and ground state.", "The crystal's relaxation moved far from the starting structure.", "The crystal's relaxation began in space group Pnma with 36 atoms in the primitive cell, and ended within 0.03 Å of the higher symmetry of space group Cmce."]}, "run_times": {"this_property": ["Our DFT code, r²SCAN single point with density of states (18 atoms, 5×5×5 k-mesh, 900-point k-mesh for the density of states): 52 s on 16 vCPUs (AMD EPYC)."]}}